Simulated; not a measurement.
{"material": "amorphous SiO₂/largely crystalline HfO₂ with an oxide layer of 75% Sr and 25% Nd", "family": "dipole layers between amorphous silica and largely crystalline hafnia", "design": {"dopant": "Nd", "codopant": "Sr", "share": 75}, "added_cations_1e14_per_cm2": {"Nd": 1.81, "Sr": 5.44}, "method": "Learned potentials made this structure. NEP89 quenched the two films, and PET-MAD relaxed them, and then, with every mass set to 25 u, melted the middle of the stack at 5000 K, held it at 3200 K for 4.5 ps, cooled it to 1400 K in 9 ps and then to 100 K, and relaxed it. r²SCAN in our DFT code at 500 eV (PAW, Γ point, dipole correction) then relaxed it for up to 12 steps, towards 0.12 eV/Å. Atoms tagged 0 stayed where the potentials put them, and those tagged 2 moved as one body. The undoped stacks' and crystalline oxides' values were calculated beforehand in our DFT code, with the same PAW files. A threshold shift is the vacuum step of a blank, which is the same stack with a layer of HfO₂, less this stack's. The learned potential is poor for open 4f shells, so it melted La in place of Nd, and only the DFT relaxation tells the two apart. There Nd is trivalent, with its 4f electrons held in the core, so their levels are left out of the gap.", "check_against_measurements": "This method missed its check: for six elements, differences between mean shifts were 0.32 V off, where 0.25 was allowed and predicting no change gives 0.44. That supports a large change's direction, and not its size. The other quantities are unchecked. No measured shift was compared for Nd. Measured with Sr alone, in other stacks: the most negative of five caps of unknown dose (Kirsch et al., Applied Physics Letters, 2008), whose shifts were 0.25 to 0.6 V in size (Sivasubramani et al., VLSI Symposium 2007).", "limits": "There is no silicon channel, gate metal or fixed charge, and the layer was put at the interface by hand. The potentials have no explicit long-range electrostatics. PET-MAD's energies favour large dipoles more than r²SCAN's do, so it probably exaggerates differences between layers. The slab's free faces can set its gap. The melt's height is fixed by an assumed volume for each oxide, which the added thickness mostly repeats.", "note": "This is one small glass. Its step scatters from glass to glass by 0.6 to 1.2 V, depending on the layer, so only the mean of many is a prediction. A state's shares are as our DFT code divides it among the atoms, and another division would give other shares.", "caution": "Some of these results are doubtful; see the notes after them.", "zero_of_the_shifts": "The blank only adds HfO₂ to HfO₂, which should shift nothing, yet its vacuum step lies 0.26 ± 0.05 V from that of the stack with no layer, for an unknown cause. So the zero of these shifts is unsure by about that much, and those from the blank were mostly more negative than the measured ones.", "threshold_shift_of_all_cells_V": {"mean": -0.955, "standard_error": 0.083, "cells": 128, "mean_from_the_stack_with_no_layer": -0.69}, "r2SCAN": {"vacuum_step_hafnia_less_silica_eV": -0.172, "slab_gap_eV": 4.044, "highest_filled_state_shares": {"O": 0.95, "Si": 0.0, "Hf": 0.05, "Sr": 0.0, "Nd": 0.0}, "lowest_empty_state_shares": {"O": 0.64, "Si": 0.11, "Hf": 0.08, "Sr": 0.13, "Nd": 0.05}, "threshold_shift_V": -1.524, "largest_force_left_eV_per_angstrom": 0.108, "dopants": {"Nd": {"effective_coordination_number": 5.09, "oxygen_bond_angstrom": 2.349, "share_of_its_oxygens_on_Si": 0.33, "share_of_its_oxygens_on_Hf": 0.92}, "Sr": {"effective_coordination_number": 5.14, "oxygen_bond_angstrom": 2.561, "share_of_its_oxygens_on_Si": 0.27, "share_of_its_oxygens_on_Hf": 0.87}}, "Si_O_Si_bridges": 41, "oxygens_on_one_Si": 14, "O_O_bonds": 0}, "structure_from_the_learned_potentials": {"cell_angstrom": [10.5, 10.5, 29.0], "elements": "O O O O O Si Si O O O O O O O Si O O Si O O O Si Si Si Si O O Si O O O Si O Si O O O O O O O Si O O O Si O Si O O Si Si O O Si O Si O O Si Si O O O Si O Si O O Si O Si O O O O Hf Hf O Hf Hf O O O O O O O O Hf O O Hf Hf O Hf O Hf Hf O O O Hf O Hf Hf O Hf O Hf O O O O Hf O Hf Hf O Hf O Hf O Hf O O O O O O O O O O O O O O O Hf Hf Hf O O O Sr Nd O Sr Sr O O O O Nd O Sr O O Sr Sr", "tags": "00010000110000011110000101110100111110010010011010111110110100111001111021121221221111122221212221111121122211212212122211121112221211222121211211111111111111111", "positions_angstrom": [[8.595, 2.858, 5.118], [7.49, 2.323, 7.428], [4.572, 2.184, 7.712], [5.198, 6.367, 10.612], [8.938, 7.068, 8.369], [7.246, 3.088, 6.019], [4.482, 1.883, 6.123], [7.182, 4.684, 6.302], [8.098, 2.637, 11.97], [4.63, 9.393, 10.062], [0.291, 10.341, 7.782], [3.583, 8.041, 5.666], [9.866, 8.601, 6.076], [5.073, 6.066, 6.23], [10.054, 2.414, 5.72], [1.554, 1.641, 12.165], [4.503, 4.797, 12.68], [4.975, 2.285, 9.283], [3.747, 2.188, 10.377], [5.875, 2.416, 5.439], [7.478, 7.368, 6.268], [3.532, 6.531, 6.27], [8.811, 2.454, 8.35], [3.372, 7.689, 14.268], [6.568, 6.095, 6.805], [8.873, 3.602, 9.457], [2.285, 0.105, 10.044], [1.827, 5.505, 17.357], [2.935, 6.519, 7.791], [2.874, 5.363, 10.245], [10.207, 0.818, 5.382], [3.209, 9.513, 6.254], [1.341, 4.499, 18.579], [9.826, 6.28, 12.0], [0.95, 6.856, 17.246], [0.364, 9.706, 14.154], [9.022, 1.125, 9.32], [2.65, 5.409, 5.456], [6.499, 6.269, 8.426], [5.465, 3.862, 9.334], [4.184, 0.282, 5.878], [2.167, 3.931, 5.997], [0.899, 6.023, 9.194], [8.343, 9.506, 7.895], [10.048, 2.59, 7.33], [8.525, 7.973, 9.754], [9.462, 4.66, 17.525], [9.527, 10.202, 8.792], [7.221, 4.889, 10.828], [0.786, 3.398, 5.294], [4.969, 6.257, 12.231], [2.806, 1.122, 11.219], [9.675, 9.197, 10.047], [2.374, 8.057, 10.147], [1.752, 6.625, 10.458], [2.064, 4.099, 7.632], [3.123, 9.324, 9.482], [3.589, 0.356, 12.411], [1.741, 9.798, 5.658], [8.464, 3.86, 11.018], [8.673, 8.107, 7.1], [3.147, 9.31, 7.856], [6.402, 6.608, 12.93], [3.874, 7.393, 12.72], [6.084, 10.036, 10.379], [3.262, 2.797, 5.593], [2.335, 5.307, 8.702], [7.119, 8.792, 9.937], [6.011, 1.032, 9.606], [6.078, 5.327, 9.749], [6.555, 10.351, 11.884], [0.245, 10.005, 6.192], [3.885, 2.75, 23.815], [5.691, 4.105, 17.776], [5.363, 6.037, 20.244], [1.443, 2.749, 23.876], [4.599, 2.329, 16.375], [2.592, 4.498, 23.45], [9.092, 7.998, 21.861], [0.413, 8.288, 18.831], [0.004, 6.248, 22.351], [9.133, 9.753, 23.812], [1.985, 6.907, 14.584], [3.526, 1.345, 14.972], [5.478, 9.748, 20.204], [7.826, 0.022, 18.948], [10.062, 1.57, 17.788], [9.132, 2.753, 23.814], [6.691, 2.75, 23.869], [2.591, 0.998, 23.449], [6.372, 1.001, 22.051], [7.713, 2.575, 19.661], [7.838, 4.5, 23.443], [6.366, 4.361, 19.612], [1.443, 9.747, 23.874], [0.006, 2.75, 22.346], [9.095, 1.007, 21.858], [6.156, 1.032, 19.5], [0.944, 2.721, 16.821], [2.74, 2.332, 17.482], [0.426, 9.301, 16.994], [2.276, 8.536, 19.244], [2.592, 7.997, 23.452], [5.345, 1.056, 17.766], [0.498, 8.095, 15.437], [5.254, 6.251, 22.341], [6.368, 4.501, 22.052], [7.839, 7.999, 23.444], [7.993, 5.524, 19.368], [5.131, 5.732, 16.517], [3.844, 1.001, 21.864], [7.101, 5.735, 15.534], [6.692, 6.251, 23.867], [3.885, 9.753, 23.821], [8.242, 6.261, 17.308], [3.843, 8.004, 21.864], [1.961, 0.531, 13.978], [7.841, 1.001, 23.441], [1.12, 0.999, 22.06], [0.007, 9.748, 22.345], [8.961, 7.873, 18.221], [9.88, 4.66, 19.503], [0.044, 2.81, 20.231], [5.254, 2.75, 22.342], [6.286, 6.955, 17.731], [0.054, 6.412, 20.128], [9.111, 7.476, 15.793], [1.118, 4.501, 22.064], [1.445, 6.248, 23.882], [3.888, 6.251, 23.818], [10.282, 9.857, 20.081], [6.693, 9.751, 23.869], [4.6, 7.244, 15.233], [3.388, 5.946, 17.601], [9.09, 4.506, 21.859], [3.841, 4.504, 21.862], [9.133, 6.25, 23.823], [5.166, 2.75, 20.227], [1.12, 7.995, 22.063], [9.362, 1.177, 19.617], [5.254, 9.751, 22.346], [7.651, 7.296, 14.297], [1.55, 4.55, 16.062], [6.37, 8.001, 22.052], [7.334, 9.206, 14.57], [2.45, 4.281, 13.834], [4.24, 7.868, 19.27], [0.921, 1.966, 15.012], [6.448, 3.82, 13.734], [2.71, 2.994, 19.944], [9.432, 6.828, 13.44], [0.922, 6.592, 11.827], [3.073, 9.265, 14.507], [6.122, 1.79, 15.066], [5.346, 10.409, 13.977], [4.494, 4.144, 15.411], [8.598, 10.086, 16.648], [9.654, 4.687, 11.792], [8.83, 7.015, 10.975], [8.974, 0.432, 12.182], [7.546, 8.167, 19.963]]}, "structure_after_r2SCAN": {"cell_angstrom": [10.5, 10.5, 29.0], "elements": "O O O O O Si Si O O O O O O O Si O O Si O O O Si Si Si Si O O Si O O O Si O Si O O O O O O O Si O O O Si O Si O O Si Si O O Si O Si O O Si Si O O O Si O Si O O Si O Si O O O O Hf Hf O Hf Hf O O O O O O O O Hf O O Hf Hf O Hf O Hf Hf O O O Hf O Hf Hf O Hf O Hf O O O O Hf O Hf Hf O Hf O Hf O Hf O O O O O O O O O O O O O O O Hf Hf Hf O O O Sr Nd O Sr Sr O O O O Nd O Sr O O Sr Sr", "tags": "00010000110000011110000101110100111110010010011010111110110100111001111021121221221111122221212221111121122211212212122211121112221211222121211211111111111111111", "positions_angstrom": [[8.595, 2.858, 5.118], [7.49, 2.323, 7.428], [4.572, 2.184, 7.712], [5.234, 6.377, 10.589], [8.938, 7.068, 8.369], [7.246, 3.088, 6.019], [4.482, 1.883, 6.123], [7.182, 4.684, 6.302], [8.15, 2.626, 11.958], [4.671, 9.391, 10.028], [0.291, 10.341, 7.782], [3.583, 8.041, 5.666], [9.866, 8.601, 6.076], [5.073, 6.066, 6.23], [10.054, 2.414, 5.72], [1.603, 1.681, 12.133], [4.653, 4.816, 12.662], [5.004, 2.299, 9.27], [3.755, 2.24, 10.326], [5.875, 2.416, 5.439], [7.478, 7.368, 6.268], [3.532, 6.531, 6.27], [8.811, 2.454, 8.35], [3.521, 7.788, 14.239], [6.568, 6.095, 6.805], [8.892, 3.611, 9.438], [2.331, 0.122, 10.036], [1.952, 5.594, 17.321], [2.935, 6.519, 7.791], [2.893, 5.357, 10.238], [10.207, 0.818, 5.382], [3.209, 9.513, 6.254], [1.479, 4.568, 18.532], [9.862, 6.26, 11.995], [1.027, 6.913, 17.208], [0.514, 9.769, 14.138], [9.016, 1.123, 9.304], [2.65, 5.409, 5.456], [6.499, 6.269, 8.426], [5.52, 3.862, 9.305], [4.184, 0.282, 5.878], [2.167, 3.931, 5.997], [0.919, 6.048, 9.2], [8.343, 9.506, 7.895], [10.048, 2.59, 7.33], [8.553, 7.973, 9.763], [9.6, 4.739, 17.456], [9.527, 10.202, 8.792], [7.258, 4.887, 10.824], [0.786, 3.398, 5.294], [5.065, 6.291, 12.214], [2.845, 1.169, 11.186], [9.705, 9.193, 10.033], [2.41, 8.066, 10.157], [1.789, 6.634, 10.468], [2.064, 4.099, 7.632], [3.154, 9.332, 9.484], [3.69, 0.456, 12.361], [1.741, 9.798, 5.658], [8.499, 3.85, 11.005], [8.673, 8.107, 7.1], [3.147, 9.31, 7.856], [6.5, 6.689, 12.88], [3.942, 7.398, 12.688], [6.112, 10.048, 10.369], [3.262, 2.797, 5.593], [2.335, 5.307, 8.702], [7.151, 8.795, 9.95], [6.029, 1.045, 9.596], [6.111, 5.323, 9.75], [6.575, 10.383, 11.866], [0.245, 10.005, 6.192], [4.0, 2.824, 23.75], [5.797, 4.192, 17.74], [5.486, 6.108, 20.187], [1.558, 2.823, 23.811], [4.726, 2.422, 16.331], [2.707, 4.572, 23.385], [9.207, 8.072, 21.796], [0.543, 8.366, 18.821], [0.119, 6.322, 22.286], [9.248, 9.827, 23.746], [2.127, 7.052, 14.602], [3.655, 1.459, 14.916], [5.574, 9.809, 20.121], [7.945, 0.092, 18.898], [10.164, 1.66, 17.726], [9.247, 2.827, 23.749], [6.806, 2.824, 23.804], [2.706, 1.072, 23.384], [6.487, 1.075, 21.985], [7.822, 2.646, 19.618], [7.953, 4.574, 23.378], [6.48, 4.43, 19.578], [1.558, 9.821, 23.809], [0.121, 2.824, 22.28], [9.21, 1.081, 21.793], [6.277, 1.1, 19.446], [1.058, 2.818, 16.784], [2.856, 2.401, 17.424], [0.535, 9.389, 16.973], [2.407, 8.625, 19.106], [2.706, 8.071, 23.386], [5.495, 1.154, 17.706], [0.595, 8.166, 15.458], [5.369, 6.325, 22.276], [6.483, 4.575, 21.987], [7.954, 8.073, 23.378], [8.115, 5.583, 19.294], [5.243, 5.831, 16.511], [3.959, 1.075, 21.799], [7.209, 5.828, 15.52], [6.807, 6.325, 23.802], [4.0, 9.827, 23.756], [8.367, 6.342, 17.269], [3.958, 8.078, 21.799], [2.083, 0.612, 13.942], [7.956, 1.075, 23.376], [1.235, 1.073, 21.995], [0.122, 9.822, 22.28], [9.091, 7.942, 18.175], [10.013, 4.735, 19.447], [0.163, 2.877, 20.168], [5.369, 2.824, 22.277], [6.393, 7.068, 17.71], [0.18, 6.488, 20.061], [9.172, 7.63, 15.74], [1.233, 4.575, 21.999], [1.56, 6.322, 23.817], [4.003, 6.325, 23.753], [10.415, 9.95, 20.026], [6.808, 9.825, 23.804], [4.77, 7.328, 15.172], [3.499, 6.082, 17.567], [9.204, 4.58, 21.794], [3.956, 4.578, 21.796], [9.248, 6.324, 23.758], [5.274, 2.816, 20.16], [1.235, 8.069, 21.997], [9.476, 1.259, 19.559], [5.368, 9.825, 22.281], [7.705, 7.403, 14.276], [1.704, 4.641, 16.021], [6.485, 8.075, 21.987], [7.454, 9.355, 14.43], [2.613, 4.324, 13.822], [4.384, 7.941, 19.28], [1.058, 2.061, 14.976], [6.618, 3.924, 13.755], [2.816, 2.961, 19.894], [9.438, 6.778, 13.434], [0.957, 6.594, 11.836], [3.32, 9.386, 14.431], [6.254, 1.876, 15.025], [5.429, 10.55, 13.925], [4.635, 4.244, 15.384], [8.701, 10.176, 16.607], [9.704, 4.675, 11.753], [8.881, 7.015, 10.972], [8.975, 0.385, 12.361], [7.66, 8.221, 19.9]]}, "notes_on_the_results": {"known_limit": "Where our DFT code holds a lanthanide's 4f shell in the core, it uses pslibrary's PAW files with an added f projector. That projector was set by agreement with VASP, so a repeat in VASP isn't wholly independent. "}, "run_times": ["melt and quench of 2 cells with the learned potential PET-MAD, 64 runs (161 atoms): 1,930 to 5,712 s each on 4 vCPUs (AMD EPYC, Intel Xeon).", "r²SCAN relaxation in our DFT code, 128 runs (161 atoms): 146 to 1,354 s each on 16 vCPUs (AMD EPYC, Intel Xeon).", "HSE06 single point in our DFT code, 4 runs (161 atoms): 535 to 1,103 s each on 16 vCPUs (AMD EPYC, Intel Xeon)."]}